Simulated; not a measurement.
{"material": "Al0.75Sc0.25N with Zn on 2.08% of the cation sites and Zr on 2.08% of the cation sites, stress-free", "series": ["Al0.75Sc0.25N with 1 X on cation sites and 1 Zr on cation sites, in a cell of 48 formula units, stress-free: the element X changes", "Al0.75Sc0.25N with 1 Zn on cation sites and 1 X on cation sites, in a cell of 48 formula units, stress-free: the element X changes", "Al0.75Sc0.25N with n Zn on cation sites and n Zr on cation sites, in a cell of 48 formula units, stress-free: the number n changes"], "method": "Plane-wave PAW DFT in our DFT code, with static nuclei, in a neutral periodic cell of 48 formula units, Al34Sc12ZrZnN48. Structures were searched with the learned potential PET-MAD, which also proposed the steps, and relaxed on r²SCAN+rVV10's forces at the k-point (¼, ¼, ¼). Values in r²SCAN, PBEsol and LDA are each relaxed again in that functional, on its own lattice, and HSE06's are single points on the r²SCAN+rVV10 structures. Energies, gaps and charges are taken on four k-points that include Γ, after a search for lower electronic states, which also tries spin in the main method, and in the others if the gap is narrow. A gap is between the last filled and the first empty level there, a defect's included. The smooth cutoff is centred at 570 eV, or 510 eV in HSE06. The cell's size and c/a are free, and it keeps its hexagonal shape. The cations are in one fixed quasi-random arrangement. Coordinations are Hoppe's effective ones, with their weighted bond lengths. The dopants' and vacancies' sites aren't searched again in the reversed state, so it can differ in energy. Uniform reversal is a climbing elastic band on which the columns of atoms along c are held in step. The atoms are otherwise free. A barrier is its top over the starting state. That top wasn't tested for a second unstable direction, so a lower way may lie beside it. The polarisation is half the charge that a reversal moves along c, by Berry phases. Those phases, and the images' and the reversed state's energies, are at (¼, ¼, ¼). The steepest slope is the field along c at which the band's own path would run downhill throughout. Nothing is relaxed in a field, so it only estimates the intrinsic coercive field. Real films switch by nuclei and moving walls, at lower fields. The free path holds no atoms, and its barrier depends on the cell's size. It was searched with PET-MAD, on which its way between the saddles rests. The other methods have only the saddle that is highest in the main one.", "known_errors": ["The checks against measurements give mean differences, for r²SCAN+rVV10 unless another method is named. Our marks were set beforehand. A value's is in brackets, and changes between compositions or stresses have to be within 50% of their size, with 80% going the right way.", "The polarisation, against the remanent one of AlScN, AlBN, AlYN, AlGdN, GaScN and ZnMgO films: 7% off on 15 values (mark 10%); the changes are 37% off; 6 of 6 go the right way. This met our marks.", "The steepest slope of a uniform reversal's energy against its polarisation, in stress-free cells, against alloy films' coercive fields: 4.0 times as large on 9 values (mark 50%). This missed our marks. In clamped AlScN it's 6 times. Films switch by nuclei and moving walls.", "That slope's relative changes, against those of coercive fields: the changes are 39% off; 12 of 14 go the right way. This met our marks.", "Barriers have no measured values. Other dopants weren't checked, nor the effects of vacancies.", "VASP's r²SCAN+rVV10 differs by 1% on 6 barriers (of 228 meV per formula unit on average).", "In undoped crystals, on 24 barriers (of 409 meV per formula unit on average), the differences from the RPA are 3% for r²SCAN+rVV10, 4% for r²SCAN, 8% for PBEsol, 4% for LDA and 2% for HSE06.", "The free path is searched twice, the second time harder, and the lower sound one is kept. ", "Our DFT code warns that the Berry phases' mesh is coarse, but 2×2×4 k-points changed 7 polarisations by 0.2% at most.", "Another quasi-random arrangement of the dopants changed 12 uniform barriers by 4% on average, and 19 meV per formula unit at most."], "starting_state": {"r²SCAN+rVV10": {"a_A": 3.232, "c_A": 5.016, "c_over_a": 1.552, "mean_u": 0.3911, "least_and_most_buckling_of_a_column_A": [0.34, 0.63], "volume_per_cation_site_A3": 22.69, "by_element": {"Al": {"coordination": 4.0, "bond_A": 1.901, "bader_charge_e": 2.5}, "Sc": {"coordination": 4.0, "bond_A": 2.076, "bader_charge_e": 1.89}, "Zn": {"coordination": 4.0, "bond_A": 2.035, "bader_charge_e": 1.08}, "Zr": {"coordination": 4.0, "bond_A": 2.072, "bader_charge_e": 2.32}, "N": {"coordination": 3.8, "bond_A": 1.935, "bader_charge_e": -2.31}}}, "gap_eV": {"r²SCAN+rVV10": 3.61, "HSE06": 4.53}}, "uniform_reversal": {"by the layered hexagonal structure": {"motion": "Each buckled layer flattens, and buckles the other way.", "barrier_meV_per_formula_unit": {"r²SCAN+rVV10": 115.2, "r²SCAN": 124.8, "PBEsol": 81.4, "LDA": 75.8, "HSE06": 112.3}, "polarisation_uC_per_cm2": {"r²SCAN+rVV10": 115.4, "r²SCAN": 115.8, "PBEsol": 114.1, "LDA": 114.9}, "steepest_slope_as_a_field_there_and_back_MV_per_cm": {"r²SCAN+rVV10": [16.7, 15.7], "r²SCAN": [17.9, 16.9], "PBEsol": [12.7, 11.9], "LDA": [12.3, 11.5]}, "reversed_state's_energy_meV_per_formula_unit": {"r²SCAN+rVV10": 6.7, "r²SCAN": 6.6, "PBEsol": 5.8, "LDA": 6.0}, "r²SCAN+rVV10": {"anions'_mean_travel_against_the_cations_A": 1.091, "effective_charge_of_an_anion_over_that_travel_e": -3.0, "images": {"charge_switched_uC_per_cm2": [0.0, 7.5, 18.1, 33.6, 55.7, 85.4, 117.7, 145.6, 175.2, 197.1, 212.6, 223.2, 230.9], "energy_meV_per_formula_unit": [0.0, 8.3, 32.0, 66.9, 100.4, 113.9, 111.7, 114.6, 101.6, 69.6, 36.5, 14.6, 6.7], "largest_force_left_eV_per_A": 0.05}}, "top": {"r²SCAN+rVV10": {"a_A": 3.385, "c_A": 4.358, "c_over_a": 1.288, "mean_u": 0.526, "least_and_most_buckling_of_a_column_A": [-0.13, -0.07], "volume_per_cation_site_A3": 21.62, "by_element": {"Al": {"coordination": 4.3, "bond_A": 1.949, "bader_charge_e": 2.51}, "Sc": {"coordination": 4.8, "bond_A": 2.105, "bader_charge_e": 1.88}, "Zn": {"coordination": 4.1, "bond_A": 2.042, "bader_charge_e": 1.12}, "Zr": {"coordination": 4.7, "bond_A": 2.092, "bader_charge_e": 2.34}, "N": {"coordination": 4.3, "bond_A": 1.984, "bader_charge_e": -2.32}}}, "gap_eV": {"r²SCAN+rVV10": 2.29, "HSE06": 3.12}}}}, "lowest_free_path_found": {"search": "PET-MAD relaxed 10 paths, towards 1 reversed state. The one that was kept, by its r²SCAN+rVV10 top, began as the route by the layered hexagonal structure, taken by single columns. It has 20 high summits in PET-MAD, of which r²SCAN+rVV10 refined 1.", "barrier_meV_per_formula_unit": {"r²SCAN+rVV10": 73.0, "r²SCAN": 70.7, "PBEsol": 68.1, "LDA": 70.1, "HSE06": 69.2}, "r²SCAN+rVV10": {"barrier_eV_per_cell": 3.5, "barrier_over_the_lowest_uniform_one": 0.63, "columns_at_the_top": {"under a fifth of the way": 10, "on their way": 1, "over four fifths of the way": 13}}, "top": {"r²SCAN+rVV10": {"a_A": 3.257, "c_A": 4.997, "c_over_a": 1.534, "mean_u": 0.5148, "least_and_most_buckling_of_a_column_A": [-0.62, 0.6], "volume_per_cation_site_A3": 22.95, "by_element": {"Al": {"coordination": 3.9, "bond_A": 1.898, "bader_charge_e": 2.5}, "Sc": {"coordination": 4.0, "bond_A": 2.078, "bader_charge_e": 1.89}, "Zn": {"coordination": 3.9, "bond_A": 2.027, "bader_charge_e": 1.08}, "Zr": {"coordination": 3.9, "bond_A": 2.064, "bader_charge_e": 2.33}, "N": {"coordination": 3.8, "bond_A": 1.932, "bader_charge_e": -2.31}}}, "gap_eV": {"r²SCAN+rVV10": 3.1, "HSE06": 4.01}}}, "changes": {"from": "AlN with Sc on 25% of the cation sites, stress-free", "the barrier to uniform reversal by the layered hexagonal structure, in meV per formula unit": {"r²SCAN+rVV10": -2.2, "r²SCAN": -2.0, "PBEsol": -4.0, "LDA": -4.0, "HSE06": -3.0, "methods_agree_on_the_sign": "too close to tell"}, "the barrier on the lowest free path found, in meV per formula unit": {"r²SCAN+rVV10": -2.2, "r²SCAN": -2.5, "PBEsol": -3.3, "LDA": -3.3, "HSE06": -3.1, "methods_agree_on_the_sign": "yes"}, "the polarisation that reverses by the layered hexagonal structure, in μC/cm²": {"r²SCAN+rVV10": -1.5, "r²SCAN": -1.5, "PBEsol": -1.5, "LDA": -1.7, "methods_agree_on_the_sign": "yes"}}, "r²SCAN+rVV10_structure_at_the_top_by_the_layered_hexagonal_structure": {"cell_A": [[10.154, 0.0, 0.0], [0.0, 11.725, 0.0], [0.0, 0.0, 8.717]], "fractional_positions": {"Al": "0.9968 0.0032 0.9647; 0.1564 0.2522 0.9680; 0.0003 0.1625 0.2176; 0.1666 0.4110 0.2102; 0.9962 0.0012 0.4666; 0.1570 0.2521 0.4630; 0.9971 0.1627 0.7138; 0.1582 0.4153 0.7199; 0.0017 0.5012 0.9792; 0.1600 0.9223 0.2203; 0.0018 0.5047 0.4497; 0.1580 0.7523 0.4608; 0.9973 0.6691 0.7178; 0.1592 0.9178 0.7113; 0.3281 0.1719 0.2156; 0.4988 0.4134 0.2140; 0.5052 0.2490 0.4611; 0.3313 0.4963 0.9638; 0.5049 0.7467 0.9596; 0.5019 0.9190 0.2192; 0.5039 0.7527 0.4719; 0.5052 0.9167 0.7126; 0.8368 0.2439 0.9701; 0.6703 0.1607 0.2246; 0.6719 0.9960 0.4632; 0.8347 0.2424 0.4617; 0.6708 0.1582 0.7080; 0.6670 0.5073 0.9763; 0.8345 0.7503 0.9611; 0.8402 0.9186 0.2214; 0.6675 0.5014 0.4550; 0.8399 0.7522 0.4695; 0.6733 0.6746 0.7105; 0.8370 0.9171 0.7100", "Sc": "0.1555 0.7523 0.9747; 0.3299 0.9986 0.9696; 0.5069 0.2498 0.9761; 0.3328 0.9999 0.4664; 0.3276 0.1731 0.7178; 0.5068 0.4175 0.7202; 0.3350 0.6671 0.2190; 0.3281 0.4921 0.4682; 0.3302 0.6709 0.7175; 0.6738 0.9937 0.9706; 0.8345 0.4104 0.2169; 0.6710 0.6750 0.2227", "Zn": "0.9983 0.6706 0.2111", "Zr": "0.8387 0.4162 0.7185", "N": "0.9989 0.0036 0.2328; 0.1600 0.2487 0.2283; 0.9990 0.1644 0.4794; 0.1483 0.4111 0.4809; 0.9987 0.0020 0.7272; 0.1463 0.2555 0.7319; 0.9975 0.1660 0.9807; 0.1637 0.4161 0.9785; 0.0112 0.4976 0.2228; 0.1653 0.7623 0.2327; 0.9998 0.6636 0.4915; 0.1528 0.9150 0.4774; 0.0076 0.5058 0.7357; 0.1540 0.7588 0.7264; 0.9839 0.6592 0.9634; 0.1523 0.9256 0.9838; 0.3333 0.0046 0.2279; 0.5025 0.2467 0.2328; 0.3297 0.1829 0.4734; 0.5149 0.4114 0.4753; 0.3320 0.9914 0.7252; 0.5157 0.2417 0.7266; 0.3202 0.1772 0.9841; 0.5029 0.4270 0.9823; 0.3316 0.4833 0.2253; 0.5004 0.7626 0.2380; 0.3316 0.6741 0.4780; 0.5121 0.9147 0.4802; 0.3218 0.4900 0.7319; 0.5128 0.7558 0.7234; 0.3430 0.6607 0.9757; 0.5006 0.9043 0.9814; 0.6695 0.9973 0.2346; 0.8356 0.2355 0.2349; 0.6686 0.1624 0.4731; 0.8336 0.4162 0.4741; 0.6706 0.9975 0.7227; 0.8322 0.2360 0.7263; 0.6813 0.1667 0.9884; 0.8340 0.4114 0.9777; 0.6569 0.4964 0.2245; 0.8393 0.7628 0.2389; 0.6699 0.6648 0.4825; 0.8360 0.9188 0.4803; 0.6744 0.5156 0.7362; 0.8342 0.7553 0.7210; 0.6704 0.6709 0.9745; 0.8484 0.9094 0.9799"}}, "run_times": ["one route's r²SCAN+rVV10 relaxations and elastic bands in our DFT code, with starts and steps from PET-MAD (96 atoms): 649 s on 8 vCPUs (AMD EPYC 9755).", "a search for paths with PET-MAD, and its r²SCAN+rVV10 saddles in our DFT code, 2 runs (96 atoms): 2,553 to 4,302 s each on 16 vCPUs (AMD EPYC 9755, Intel Xeon 6975P-C).", "r²SCAN+rVV10 single points in our DFT code, with a search for lower electronic states and Bader charges (96 atoms): 796 s on 8 vCPUs (AMD EPYC 9755).", "the phases, bands and saddle relaxed again in r²SCAN, in our DFT code, with steps from PET-MAD (96 atoms): 598 s on 8 vCPUs (AMD EPYC 9755).", "r²SCAN single points in our DFT code, with a search for lower electronic states (96 atoms): 397 s on 8 vCPUs (AMD EPYC 9755).", "the phases, bands and saddle relaxed again in PBEsol, in our DFT code, with steps from PET-MAD (96 atoms): 492 s on 8 vCPUs (AMD EPYC 9755).", "PBEsol single points in our DFT code, with a search for lower electronic states (96 atoms): 88 s on 8 vCPUs (AMD EPYC 9755).", "the phases, bands and saddle relaxed again in LDA, in our DFT code, with steps from PET-MAD (96 atoms): 400 s on 8 vCPUs (AMD EPYC 9755).", "LDA single points in our DFT code, with a search for lower electronic states (96 atoms): 70 s on 8 vCPUs (AMD EPYC 9755).", "HSE06 single points in our DFT code, with a search for lower electronic states (96 atoms): 38 s on one H100.", "r²SCAN+rVV10 single points in our DFT code, with a search for lower electronic states and Berry phases (96 atoms): 490 s on 8 vCPUs (AMD EPYC 9755).", "r²SCAN single points in our DFT code, with a search for lower electronic states and Berry phases (96 atoms): 563 s on 8 vCPUs (AMD EPYC 9755).", "PBEsol single points in our DFT code, with a search for lower electronic states and Berry phases (96 atoms): 133 s on 8 vCPUs (AMD EPYC 9755).", "LDA single points in our DFT code, with a search for lower electronic states and Berry phases (96 atoms): 94 s on 8 vCPUs (AMD EPYC 9755)."]}